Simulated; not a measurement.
{"formula": "Y2Ni2Sn", "space_group": "Immm", "property": "relaxed structure and formation energy", "method": {"name": "r²SCAN", "program": "dft", "known_error": "On alloys and other crystals with few anions or none in our tests, it missed measured formation enthalpies by 0.05 eV per atom and volumes by 1.5% on average."}, "notes": ["A learned potential took the relaxation's first steps, and DFT finished it. No distortion of lower symmetry was looked for, except any that an order of spins or orbitals brings, so the crystal may be unstable against one.", "The values with spin–orbit coupling rest on a further run, with no atom moved. All the others leave it out.", "The hull is built from a list of measured and predicted phases of these elements, in the same method. Most of those were relaxed by a learned potential and then loosely by DFT, which in a few left the potential's cell as it was.", "In our tests the cohesive energies of 22 transition metals missed by 0.4 eV per atom on average, and a compound carries its elements' errors in proportion.", "The states at the Fermi level are averaged over about 0.1 eV.", "r²SCAN puts grey tin, the reference for Sn, about 0.1 eV per atom too far below white tin, the metal (against the real difference in Mehl et al., arXiv:2010.07168). So a metal's formation energy can be about 0.1 eV too high for each Sn atom, as our fit to measured intermetallics also finds, with a wide scatter. That changes its energy above the hull only where elemental Sn is a competing phase."], "structure": {"cell": {"a": 4.267, "b": 5.593, "c": 8.313}, "sites": [["Y", "4i", 0, 0, 0.2972], ["Ni", "4g", 0, 0.2881, 0], ["Sn", "2b", 0, 0.5, 0.5]], "relaxed_in": "r²SCAN", "before_relaxation": {"source": "a calculated one from the Materials Project", "space_group": "Immm", "cell": {"a": 4.271, "b": 5.596, "c": 8.293}, "sites": [["Y", "4i", 0, 0, 0.2968], ["Ni", "4g", 0, 0.2882, 0], ["Sn", "2b", 0, 0.5, 0.5]]}}, "values": {"formation_energy_eV_per_atom": -0.585, "energy_above_hull_meV_per_atom": 19, "cohesive_energy_eV_per_atom": 4.75, "band_gap_eV": 0.0, "states_at_fermi_level_per_eV_per_atom": 0.67, "unenhanced_sommerfeld_coefficient_mJ_per_K2_per_mol_of_atoms": 1.58, "density_g_per_cm3": 6.93, "volume_Å3_per_atom": 19.84, "magnetic_order": "none", "formation_energy_with_spin_orbit_eV_per_atom": -0.586, "band_gap_with_spin_orbit_eV": 0.0, "states_at_fermi_level_with_spin_orbit_per_eV_per_atom": 0.67, "dimensions_of_bonding": 3, "is_polar": false, "nearest_neighbours_Å": {"Ni–Ni": 2.37, "Ni–Sn": 2.67, "Y–Ni": 2.95}, "neighbours": {"Y": "6 Ni (2 at 2.95 and 4 at 2.97 Å), 4 Sn (2 at 3.26 and 2 at 3.27 Å) and 5 Y (1 at 3.37 and 4 at 3.60 Å)", "Ni": "1 Ni at 2.37 Å, 2 Sn at 2.67 Å and 6 Y (2 at 2.95 and 4 at 2.97 Å)", "Sn": "4 Ni at 2.67 Å and 8 Y (4 at 3.26 and 4 at 3.27 Å)"}, "lowest_mixture_of_other_formulas": [{"formula": "YNi3", "space_group": "R-3m", "share_of_atoms": 0.444, "formation_energy_eV_per_atom": -0.349, "structure_is_from": "the Materials Project"}, {"formula": "Y5Sn3", "space_group": "P6_3/mcm", "share_of_atoms": 0.356, "formation_energy_eV_per_atom": -0.866, "structure_is_from": "the Materials Project"}, {"formula": "YNiSn", "space_group": "Pnma", "share_of_atoms": 0.2, "formation_energy_eV_per_atom": -0.708, "structure_is_from": "the Materials Project"}], "energy_above_that_mixture_meV_per_atom": 19}, "notes_on_the_results": {"notes": ["The formation energy is relative to hcp Y (ferromagnetic in r²SCAN, unlike the real metal; the moments lower it by about 40 meV per atom), ferromagnetic fcc Ni and grey Sn.", "Another structure of this formula, one built by analogy with a form of Tb₂Ni₂Sn, in space group P4/mbm, lies 18 meV per atom above the crystal.", "The relaxed crystal is itself among the listed phases, one from the Materials Project, and the Materials Project or the COD lists a sample in its space group.", "No lower state came from starting with parallel or opposed spins."]}, "run_times": {"relaxation_and_ground_state": ["r²SCAN single point, 9 runs: from 5 s (5 atoms, 384 k-points, light settings) to 32 s (10 atoms, 192 k-points, spin-polarised, light settings) on 4 vCPUs, summing to 3.1 min.", "r²SCAN single point, 2 runs (10 atoms, 192 k-points, spin-polarised, light settings): 11 to 17 s each on 16 vCPUs.", "r²SCAN relaxation (5 atoms, 576 k-points, 7 steps): 37 s on 16 vCPUs (Intel Xeon).", "r²SCAN single point with band energies (5 atoms, 576 k-points, bands at 348 k-points): 22 s on 4 vCPUs (Intel Xeon).", "r²SCAN single point with density of states (5 atoms, 256 k-points, 2,048-point k-mesh for the density of states): 13 s on 4 vCPUs (AMD EPYC).", "r²SCAN+SOC single point with density of states (5 atoms, 256 k-points, 2,048-point k-mesh for the density of states): 62 s on 16 vCPUs (Intel Xeon).", "Together these used 49 vCPU-minutes."]}}